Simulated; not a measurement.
{"material": "amorphous Ti₀.₇Sc₀.₃O₁.₈₅ on In₂AsP", "family": "amorphous insulators on silicon, germanium and other cubic channels", "design": {"channel": "In2AsP", "host": "Ti", "guest": "Sc", "share": 0.3, "nitrogen": 0}, "what": "one periodic stack of amorphous Ti₀.₇Sc₀.₃O₁.₈₅ and In₂AsP(001), with two interfaces", "formula": "In48Sc16Ti37As20O110P20", "method": "A stack is periodic, with two abrupt interfaces on In₂AsP(001), and has no native oxide, interlayer, hydrogen or fixed charge. Both of the channel's faces end in In. The insulator has just enough extra anions to take the electrons of the faces' cut bonds. The channel is an unstrained, ordered cell of eight atoms, and not a random alloy. The insulator was melted and quenched between the faces by the learned potential PET-MAD, with every mass set to 25 u, under restraints that keep the channel whole, its back bonds free of anions, the anions apart and the film unpolarised. Then r²SCAN relaxed it for up to about eight steps at one k-point, with the channel's inner planes held, and lined up the two sides by the potentials at their atoms. The insulator's edges are medians over 6 cells of the glass alone, which PET-MAD quenched and r²SCAN relaxed. They are from PBE0 with 1/ε∞ of exact exchange, in one snapshot of PET-MAD's zero-point and 300 K vibrations. The channel's edges are HSE06's at r²SCAN's lattice, with the valence edge raised as spin–orbit coupling raises r²SCAN's. The code is our DFT code, but for the channel's lattice and spin–orbit shift and the glass's ε∞, which are VASP's.", "check_against_measurements": {"summary": "This method failed its check, against internal photoemission from one group on 12 channels and photoemission from seven groups on silicon. Between channels, a change in the insulator's conduction edge over the channel's valence edge was 0.68 eV off (root mean square), where 0.5 was allowed and predicting no change gives 0.70. A change of insulator was 0.69 eV off for electrons, against 0.64, and 0.87 for holes, against 0.92. Without silica, both were about twice as far off as predicting no change. Against internal photoemission, the conduction edges of insulators other than silica lay 0.5 eV too low on silicon, on average, and 0.5 eV too high on germanium. Barriers for holes were 0.7 eV too high on average, and Al₂O₃'s and HfO₂'s on silicon 0.9 to 2.3 eV too high. Nine of the alloy channels weren't compared, SiGe among them. The channel's gap, which the barrier for electrons subtracts, is unchecked, as are the density, the permittivity and the bonds.", "properties": {}}, "caveats": ["The potential feels no long-range field, and it sets where the ions near the interface end up, and so the interface's dipole. Melting eight pairs again in r²SCAN moved their mean barriers by up to 0.7 eV, and the standard errors leave that out.", "A stack has a gap if r²SCAN gives it over 0.3 eV at its one k-point. The others are averaged in, and the mean is unsound if they are the majority.", "By our own rule, a cell is partly crystallised if its cations' strongest Bragg peak is over half a perfect crystal's. Glassy ones have 0.15 to 0.4 of it, and some lie between.", "The hybrid's gaps of these glasses can miss those of real films by about 2 eV either way. Silica's is 9.9 eV against a measured 8.9 (Afanas'ev and Stesmans, 2000)."], "this_stack": {"electron_barrier_ev": 1.921, "hole_barrier_ev": 2.216, "r2scan_gap_at_one_k_point_ev": 1.438}, "mean_of_all_stacks": {"electron_barrier_ev": 1.786, "hole_barrier_ev": 2.351, "percent_with_a_gap": 100.0}, "partly_crystallised": false, "strongest_bragg_peak_of_the_cations": 0.182, "mean_atom_of_the_channel_faces": {"bonds_to_insulator_anions": 2.375, "bonds_to_insulator_cations": 0.312, "bonds_along_the_face": 0.0, "share_with_under_four_bonds": 0.0}, "largest_force_left_ev_angstrom": 0.159, "quench_ps": 14.4, "structure_from_learned_potential": {"lattice_angstrom": [[12.012, 0.0, 0.0], [0.0, 12.012, 0.0], [0.0, 0.0, 32.211]], "sites_fractional": [["In", 0.9738, 0.9765, 0.4639], ["In", 0.268, 0.2796, 0.4783], ["In", 0.0494, 0.5143, 0.4714], ["In", 0.2521, 0.7525, 0.4639], ["In", 0.4898, 0.9817, 0.468], ["In", 0.7093, 0.2233, 0.4635], ["In", 0.4912, 0.4852, 0.4611], ["In", 0.7685, 0.7331, 0.4667], ["P", 0.1361, 0.3725, 0.422], ["As", 0.3651, 0.1259, 0.4254], ["P", 0.1204, 0.8728, 0.4207], ["As", 0.3806, 0.6281, 0.4166], ["P", 0.6168, 0.3654, 0.4169], ["As", 0.8695, 0.1253, 0.4201], ["P", 0.6265, 0.8633, 0.424], ["As", 0.8899, 0.6046, 0.4214], ["In", 0.0063, 0.252, 0.3748], ["In", 0.2434, 0.0022, 0.3747], ["In", 0.0019, 0.747, 0.373], ["In", 0.2469, 0.4997, 0.3729], ["In", 0.4924, 0.2388, 0.3725], ["In", 0.7426, 0.9943, 0.3742], ["In", 0.5089, 0.7533, 0.3723], ["In", 0.7443, 0.4952, 0.3731], ["P", 0.125, 0.125, 0.3263], ["As", 0.375, 0.375, 0.3263], ["P", 0.125, 0.625, 0.3263], ["As", 0.375, 0.875, 0.3263], ["P", 0.625, 0.125, 0.3263], ["As", 0.875, 0.375, 0.3263], ["P", 0.625, 0.625, 0.3263], ["As", 0.875, 0.875, 0.3263], ["In", 0.004, 0.0, 0.2797], ["In", 0.246, 0.25, 0.2797], ["In", 0.004, 0.5, 0.2797], ["In", 0.246, 0.75, 0.2797], ["In", 0.504, 0.0, 0.2797], ["In", 0.746, 0.25, 0.2797], ["In", 0.504, 0.5, 0.2797], ["In", 0.746, 0.75, 0.2797], ["P", 0.125, 0.375, 0.2331], ["As", 0.375, 0.125, 0.2331], ["P", 0.125, 0.875, 0.2331], ["As", 0.375, 0.625, 0.2331], ["P", 0.625, 0.375, 0.2331], ["As", 0.875, 0.125, 0.2331], ["P", 0.625, 0.875, 0.2331], ["As", 0.875, 0.625, 0.2331], ["In", 0.004, 0.25, 0.1865], ["In", 0.246, 0.0, 0.1865], ["In", 0.004, 0.75, 0.1865], ["In", 0.246, 0.5, 0.1865], ["In", 0.504, 0.25, 0.1865], ["In", 0.746, 0.0, 0.1865], ["In", 0.504, 0.75, 0.1865], ["In", 0.746, 0.5, 0.1865], ["P", 0.125, 0.125, 0.1398], ["As", 0.375, 0.375, 0.1398], ["P", 0.125, 0.625, 0.1398], ["As", 0.375, 0.875, 0.1398], ["P", 0.625, 0.125, 0.1398], ["As", 0.875, 0.375, 0.1398], ["P", 0.625, 0.625, 0.1398], ["As", 0.875, 0.875, 0.1398], ["In", 0.0031, 0.0006, 0.092], ["In", 0.2475, 0.2516, 0.0902], ["In", 0.9984, 0.5062, 0.0894], ["In", 0.2433, 0.7519, 0.093], ["In", 0.4992, 0.0034, 0.0912], ["In", 0.7485, 0.2502, 0.0938], ["In", 0.496, 0.5052, 0.093], ["In", 0.7473, 0.7507, 0.0922], ["P", 0.1223, 0.3759, 0.0419], ["As", 0.3859, 0.1362, 0.0397], ["P", 0.128, 0.8785, 0.0451], ["As", 0.3547, 0.6167, 0.0452], ["P", 0.628, 0.381, 0.051], ["As", 0.8752, 0.1286, 0.0434], ["P", 0.6167, 0.8695, 0.0449], ["As", 0.8718, 0.6365, 0.0403], ["In", 0.0134, 0.2426, 0.9946], ["In", 0.2367, 0.0187, 0.9992], ["In", 0.027, 0.7477, 0.9927], ["In", 0.2532, 0.4757, 0.9898], ["In", 0.5268, 0.2708, 0.9943], ["In", 0.7233, 0.0137, 0.0036], ["In", 0.4917, 0.7355, 0.0015], ["In", 0.7073, 0.5234, 0.0003], ["O", 0.3544, 0.9552, 0.6068], ["O", 0.6611, 0.9541, 0.6402], ["O", 0.3764, 0.2105, 0.5306], ["O", 0.1596, 0.7744, 0.885], ["O", 0.6957, 0.4795, 0.6776], ["O", 0.99, 0.4787, 0.6023], ["Ti", 0.3074, 0.374, 0.7742], ["Ti", 0.5111, 0.1515, 0.5432], ["O", 0.0319, 0.3968, 0.7989], ["O", 0.7891, 0.0098, 0.8621], ["O", 0.9921, 0.8044, 0.5844], ["Sc", 0.9117, 0.0432, 0.8201], ["O", 0.3742, 0.04, 0.8376], ["O", 0.5087, 0.8226, 0.5835], ["O", 0.4115, 0.3205, 0.6939], ["O", 0.1352, 0.1393, 0.9709], ["O", 0.0105, 0.1921, 0.7352], ["O", 0.0215, 0.9692, 0.8716], ["Sc", 0.0119, 0.8024, 0.6564], ["O", 0.8067, 0.2554, 0.5129], ["O", 0.2283, 0.9655, 0.9346], ["Ti", 0.5322, 0.232, 0.7406], ["O", 0.4596, 0.9967, 0.5337], ["O", 0.8286, 0.3029, 0.7353], ["O", 0.5757, 0.1794, 0.6899], ["O", 0.9638, 0.6676, 0.8026], ["O", 0.3979, 0.2472, 0.7758], ["Sc", 0.9263, 0.7747, 0.7577], ["O", 0.4071, 0.4029, 0.9768], ["O", 0.6099, 0.5888, 0.5938], ["Ti", 0.1091, 0.2684, 0.8281], ["O", 0.8132, 0.0622, 0.7655], ["O", 0.9557, 0.0236, 0.6029], ["O", 0.6368, 0.7299, 0.6607], ["O", 0.1334, 0.295, 0.6099], ["O", 0.3802, 0.5019, 0.7626], ["O", 0.9457, 0.1061, 0.9237], ["O", 0.5699, 0.6003, 0.973], ["O", 0.8488, 0.8727, 0.4858], ["Ti", 0.9861, 0.5167, 0.6587], ["Sc", 0.9176, 0.2481, 0.8907], ["Ti", 0.3334, 0.0963, 0.791], ["Ti", 0.4358, 0.6427, 0.7769], ["O", 0.3574, 0.6967, 0.5468], ["O", 0.3395, 0.2484, 0.6237], ["O", 0.7775, 0.7392, 0.7259], ["O", 0.6099, 0.3765, 0.9498], ["Ti", 0.4883, 0.4815, 0.9346], ["O", 0.0042, 0.9522, 0.5268], ["Ti", 0.1307, 0.6262, 0.9122], ["Ti", 0.7181, 0.8501, 0.6846], ["Ti", 0.6493, 0.0309, 0.7698], ["O", 0.5685, 0.6481, 0.8098], ["O", 0.55, 0.3479, 0.631], ["Sc", 0.8672, 0.5475, 0.5661], ["Sc", 0.2253, 0.2945, 0.6704], ["O", 0.3447, 0.436, 0.4934], ["O", 0.9733, 0.4617, 0.5251], ["O", 0.7939, 0.5092, 0.9437], ["O", 0.2098, 0.4922, 0.9244], ["Ti", 0.481, 0.2109, 0.6447], ["O", 0.3799, 0.5964, 0.8364], ["O", 0.8291, 0.6887, 0.5306], ["O", 0.6017, 0.3759, 0.7341], ["O", 0.9639, 0.3441, 0.9441], ["O", 0.2165, 0.8829, 0.5484], ["O", 0.0252, 0.5843, 0.9594], ["Ti", 0.6826, 0.1006, 0.9152], ["O", 0.7545, 0.5343, 0.7729], ["Ti", 0.283, 0.8248, 0.9283], ["O", 0.1898, 0.7187, 0.9573], ["O", 0.4296, 0.508, 0.5697], ["O", 0.9045, 0.4896, 0.7102], ["Ti", 0.3663, 0.8708, 0.5487], ["Sc", 0.5151, 0.6593, 0.8711], ["O", 0.7839, 0.9109, 0.5734], ["Ti", 0.0585, 0.3707, 0.5656], ["O", 0.9626, 0.1993, 0.8311], ["O", 0.265, 0.9132, 0.6903], ["O", 0.8556, 0.8796, 0.664], ["O", 0.7512, 0.1378, 0.5925], ["O", 0.8366, 0.6092, 0.6277], ["O", 0.3732, 0.8539, 0.4889], ["O", 0.6324, 0.1395, 0.9697], ["O", 0.5973, 0.5225, 0.8885], ["O", 0.3997, 0.5981, 0.9151], ["O", 0.5944, 0.2851, 0.5525], ["O", 0.7551, 0.7699, 0.8049], ["O", 0.9678, 0.8694, 0.9525], ["Ti", 0.7315, 0.8571, 0.8505], ["O", 0.6154, 0.9495, 0.8154], ["Ti", 0.6849, 0.6723, 0.7696], ["Sc", 0.0197, 0.1612, 0.6269], ["Sc", 0.4893, 0.9375, 0.8597], ["O", 0.2899, 0.9766, 0.7592], ["O", 0.1878, 0.5924, 0.8569], ["Sc", 0.0184, 0.8027, 0.8442], ["O", 0.4883, 0.5552, 0.6736], ["O", 0.1488, 0.2786, 0.5273], ["O", 0.5933, 0.4953, 0.5124], ["O", 0.4801, 0.0596, 0.753], ["O", 0.1109, 0.2394, 0.8833], ["O", 0.3409, 0.7081, 0.7202], ["Ti", 0.4601, 0.6598, 0.5884], ["Ti", 0.8048, 0.0142, 0.6172], ["O", 0.76, 0.9785, 0.9409], ["O", 0.8774, 0.1263, 0.6676], ["O", 0.201, 0.3438, 0.7368], ["O", 0.1622, 0.1368, 0.6668], ["Ti", 0.7859, 0.2707, 0.5658], ["O", 0.4131, 0.3939, 0.8925], ["Ti", 0.8731, 0.1572, 0.7233], ["O", 0.1949, 0.1665, 0.8037], ["O", 0.3969, 0.8342, 0.9633], ["Sc", 0.1109, 0.0841, 0.9113], ["O", 0.7458, 0.2349, 0.896], ["O", 0.1581, 0.7854, 0.8046], ["Ti", 0.8831, 0.8367, 0.5445], ["O", 0.9926, 0.5909, 0.8845], ["O", 0.3607, 0.7674, 0.7932], ["Ti", 0.4555, 0.7066, 0.6857], ["O", 0.4781, 0.8732, 0.6762], ["O", 0.0533, 0.6433, 0.6613], ["Ti", 0.762, 0.4373, 0.7282], ["Ti", 0.5304, 0.4179, 0.6825], ["Sc", 0.2158, 0.8212, 0.7449], ["O", 0.1931, 0.4743, 0.5622], ["O", 0.5585, 0.0533, 0.8939], ["Ti", 0.5836, 0.4404, 0.563], ["Sc", 0.2471, 0.2103, 0.5741], ["Ti", 0.9344, 0.4901, 0.9278], ["O", 0.9374, 0.269, 0.5819], ["O", 0.5883, 0.1249, 0.4922], ["O", 0.6078, 0.8069, 0.8769], ["O", 0.6356, 0.1838, 0.7762], ["O", 0.0569, 0.8067, 0.7197], ["O", 0.518, 0.1045, 0.6026], ["Ti", 0.3084, 0.4831, 0.8732], ["O", 0.1627, 0.0744, 0.5898], ["O", 0.0782, 0.3997, 0.6768], ["Ti", 0.0883, 0.9352, 0.5747], ["O", 0.7483, 0.4274, 0.5742], ["O", 0.184, 0.6144, 0.4948], ["O", 0.3867, 0.6956, 0.6331], ["Ti", 0.3995, 0.9767, 0.7112], ["O", 0.3836, 0.081, 0.6731], ["Sc", 0.0205, 0.3602, 0.7355], ["Ti", 0.6938, 0.6001, 0.6415], ["Ti", 0.5084, 0.9381, 0.6212], ["O", 0.6626, 0.9384, 0.7255], ["Ti", 0.2939, 0.5402, 0.5344], ["Ti", 0.2644, 0.7258, 0.8396], ["Ti", 0.2382, 0.0083, 0.6454], ["Sc", 0.7076, 0.4065, 0.9015], ["O", 0.9538, 0.896, 0.7975], ["O", 0.5512, 0.6843, 0.7364], ["O", 0.1288, 0.9027, 0.6333], ["O", 0.8718, 0.4193, 0.8745], ["O", 0.8616, 0.8154, 0.8788], ["O", 0.3706, 0.808, 0.8768], ["Sc", 0.9512, 0.5216, 0.828], ["O", 0.2483, 0.384, 0.8283], ["Ti", 0.9004, 0.9458, 0.9131]]}, "structure_after_r2scan": {"lattice_angstrom": [[12.012, 0.0, 0.0], [0.0, 12.012, 0.0], [0.0, 0.0, 32.211]], "sites_fractional": [["In", 0.9765, 0.9799, 0.4623], ["In", 0.2582, 0.2851, 0.479], ["In", 0.0409, 0.518, 0.4714], ["In", 0.2471, 0.7532, 0.4642], ["In", 0.4805, 0.9838, 0.4691], ["In", 0.7022, 0.2217, 0.4643], ["In", 0.4837, 0.4847, 0.4628], ["In", 0.7596, 0.7339, 0.4651], ["P", 0.1299, 0.3749, 0.4223], ["As", 0.3592, 0.1287, 0.4258], ["P", 0.1198, 0.8732, 0.4194], ["As", 0.3775, 0.6289, 0.4176], ["P", 0.6113, 0.3659, 0.4181], ["As", 0.8656, 0.1279, 0.4209], ["P", 0.6213, 0.8662, 0.425], ["As", 0.8837, 0.6048, 0.421], ["In", 0.004, 0.2513, 0.3748], ["In", 0.2444, 0.0023, 0.3743], ["In", 0.9991, 0.7449, 0.3731], ["In", 0.246, 0.4991, 0.3734], ["In", 0.4905, 0.2375, 0.373], ["In", 0.7422, 0.9943, 0.3747], ["In", 0.5071, 0.7521, 0.3727], ["In", 0.7412, 0.4925, 0.3734], ["P", 0.125, 0.125, 0.3263], ["As", 0.375, 0.375, 0.3263], ["P", 0.125, 0.625, 0.3263], ["As", 0.375, 0.875, 0.3263], ["P", 0.625, 0.125, 0.3263], ["As", 0.875, 0.375, 0.3263], ["P", 0.625, 0.625, 0.3263], ["As", 0.875, 0.875, 0.3263], ["In", 0.004, 0.0, 0.2797], ["In", 0.246, 0.25, 0.2797], ["In", 0.004, 0.5, 0.2797], ["In", 0.246, 0.75, 0.2797], ["In", 0.504, 0.0, 0.2797], ["In", 0.746, 0.25, 0.2797], ["In", 0.504, 0.5, 0.2797], ["In", 0.746, 0.75, 0.2797], ["P", 0.125, 0.375, 0.2331], ["As", 0.375, 0.125, 0.2331], ["P", 0.125, 0.875, 0.2331], ["As", 0.375, 0.625, 0.2331], ["P", 0.625, 0.375, 0.2331], ["As", 0.875, 0.125, 0.2331], ["P", 0.625, 0.875, 0.2331], ["As", 0.875, 0.625, 0.2331], ["In", 0.004, 0.25, 0.1865], ["In", 0.246, 0.0, 0.1865], ["In", 0.004, 0.75, 0.1865], ["In", 0.246, 0.5, 0.1865], ["In", 0.504, 0.25, 0.1865], ["In", 0.746, 0.0, 0.1865], ["In", 0.504, 0.75, 0.1865], ["In", 0.746, 0.5, 0.1865], ["P", 0.125, 0.125, 0.1398], ["As", 0.375, 0.375, 0.1398], ["P", 0.125, 0.625, 0.1398], ["As", 0.375, 0.875, 0.1398], ["P", 0.625, 0.125, 0.1398], ["As", 0.875, 0.375, 0.1398], ["P", 0.625, 0.625, 0.1398], ["As", 0.875, 0.875, 0.1398], ["In", 0.0036, 0.0003, 0.0923], ["In", 0.2512, 0.2486, 0.0905], ["In", 0.0041, 0.5028, 0.0909], ["In", 0.2451, 0.7511, 0.0929], ["In", 0.5018, 0.0012, 0.0905], ["In", 0.7518, 0.2454, 0.0945], ["In", 0.4977, 0.5041, 0.0922], ["In", 0.744, 0.7546, 0.0923], ["P", 0.1276, 0.374, 0.0436], ["As", 0.3944, 0.1411, 0.0401], ["P", 0.1356, 0.8856, 0.0466], ["As", 0.358, 0.6184, 0.0451], ["P", 0.6337, 0.3774, 0.0527], ["As", 0.8755, 0.1251, 0.0435], ["P", 0.6136, 0.8659, 0.0429], ["As", 0.8861, 0.6449, 0.0453], ["In", 0.0195, 0.2366, 0.9973], ["In", 0.2536, 0.017, 0.9996], ["In", 0.0358, 0.755, 0.9958], ["In", 0.2578, 0.4768, 0.9918], ["In", 0.534, 0.277, 0.9937], ["In", 0.7202, 0.0144, 0.0035], ["In", 0.4868, 0.7308, 0.9948], ["In", 0.7311, 0.5252, 0.0102], ["O", 0.3373, 0.9604, 0.6065], ["O", 0.6459, 0.9573, 0.6365], ["O", 0.3608, 0.2131, 0.5304], ["O", 0.1733, 0.7825, 0.8872], ["O", 0.6915, 0.4931, 0.6748], ["O", 0.9717, 0.4843, 0.6039], ["Ti", 0.3155, 0.3856, 0.7743], ["Ti", 0.4977, 0.1571, 0.5427], ["O", 0.046, 0.4087, 0.8019], ["O", 0.7999, 0.0208, 0.8638], ["O", 0.9793, 0.8144, 0.582], ["Sc", 0.9285, 0.0496, 0.8243], ["O", 0.383, 0.0499, 0.8362], ["O", 0.4903, 0.828, 0.5847], ["O", 0.4151, 0.3257, 0.696], ["O", 0.146, 0.1408, 0.9736], ["O", 0.0247, 0.2181, 0.7421], ["O", 0.0325, 0.9792, 0.8738], ["Sc", 0.9964, 0.8117, 0.6559], ["O", 0.7933, 0.264, 0.5141], ["O", 0.2358, 0.9783, 0.9334], ["Ti", 0.527, 0.2301, 0.737], ["O", 0.4462, 0.0015, 0.5347], ["O", 0.8401, 0.3245, 0.7412], ["O", 0.5663, 0.18, 0.6857], ["O", 0.9749, 0.6765, 0.8078], ["O", 0.4033, 0.2591, 0.7768], ["Sc", 0.9207, 0.7812, 0.7627], ["O", 0.4155, 0.4118, 0.978], ["O", 0.5924, 0.5983, 0.5955], ["Ti", 0.1112, 0.2733, 0.8277], ["O", 0.8326, 0.0703, 0.769], ["O", 0.9376, 0.0346, 0.6033], ["O", 0.6249, 0.7396, 0.6637], ["O", 0.1203, 0.3045, 0.6109], ["O", 0.3835, 0.5198, 0.7696], ["O", 0.9562, 0.1157, 0.9263], ["O", 0.5916, 0.5925, 0.9841], ["O", 0.8618, 0.8625, 0.4809], ["Ti", 0.9921, 0.5252, 0.6587], ["Sc", 0.9307, 0.2621, 0.8937], ["Ti", 0.3357, 0.1042, 0.7899], ["Ti", 0.4428, 0.6626, 0.781], ["O", 0.3394, 0.7028, 0.549], ["O", 0.3277, 0.2655, 0.6244], ["O", 0.7751, 0.7628, 0.7261], ["O", 0.6144, 0.3821, 0.9488], ["Ti", 0.5069, 0.5005, 0.9412], ["O", 0.9905, 0.9663, 0.5264], ["Ti", 0.1387, 0.6388, 0.9175], ["Ti", 0.7103, 0.8632, 0.6841], ["Ti", 0.6783, 0.0414, 0.7704], ["O", 0.5749, 0.6514, 0.8119], ["O", 0.5405, 0.3609, 0.6305], ["Sc", 0.8538, 0.5553, 0.5658], ["Sc", 0.2162, 0.3025, 0.6713], ["O", 0.3354, 0.4403, 0.4952], ["O", 0.9641, 0.4712, 0.5258], ["O", 0.8084, 0.506, 0.9514], ["O", 0.2243, 0.5082, 0.9255], ["Ti", 0.471, 0.2234, 0.6432], ["O", 0.3766, 0.6129, 0.846], ["O", 0.8179, 0.6946, 0.529], ["O", 0.6096, 0.3746, 0.7302], ["O", 0.9805, 0.3488, 0.949], ["O", 0.2006, 0.891, 0.5473], ["O", 0.0485, 0.584, 0.9674], ["Ti", 0.6931, 0.1106, 0.9146], ["O", 0.7435, 0.5526, 0.7653], ["Ti", 0.2929, 0.8399, 0.9314], ["O", 0.197, 0.7347, 0.9601], ["O", 0.4156, 0.5158, 0.5708], ["O", 0.9034, 0.5036, 0.7067], ["Ti", 0.3512, 0.8768, 0.5493], ["Sc", 0.5241, 0.6728, 0.8761], ["O", 0.7672, 0.9194, 0.5644], ["Ti", 0.0475, 0.3804, 0.5658], ["O", 0.9668, 0.2094, 0.8336], ["O", 0.2487, 0.9234, 0.6897], ["O", 0.8406, 0.8943, 0.6584], ["O", 0.7373, 0.1461, 0.5932], ["O", 0.8224, 0.6378, 0.6221], ["O", 0.3654, 0.8565, 0.4901], ["O", 0.6386, 0.145, 0.9692], ["O", 0.6132, 0.5412, 0.8942], ["O", 0.4446, 0.6466, 0.9328], ["O", 0.5738, 0.294, 0.5522], ["O", 0.7663, 0.7792, 0.8054], ["O", 0.9739, 0.8764, 0.955], ["Ti", 0.7418, 0.8681, 0.8513], ["O", 0.6301, 0.9584, 0.8146], ["Ti", 0.6815, 0.69, 0.7697], ["Sc", 0.006, 0.1722, 0.6272], ["Sc", 0.4984, 0.9466, 0.8569], ["O", 0.2822, 0.9823, 0.7599], ["O", 0.1739, 0.595, 0.8566], ["Sc", 0.03, 0.8131, 0.8472], ["O", 0.478, 0.5649, 0.6848], ["O", 0.1366, 0.2887, 0.5284], ["O", 0.5834, 0.5053, 0.5142], ["O", 0.463, 0.0756, 0.7495], ["O", 0.119, 0.2514, 0.884], ["O", 0.3374, 0.731, 0.7274], ["Ti", 0.4446, 0.6669, 0.5903], ["Ti", 0.7865, 0.0092, 0.6094], ["O", 0.7677, 0.9869, 0.9416], ["O", 0.8928, 0.164, 0.6745], ["O", 0.2073, 0.3598, 0.7377], ["O", 0.1511, 0.1464, 0.6672], ["Ti", 0.776, 0.278, 0.5671], ["O", 0.4196, 0.4364, 0.895], ["Ti", 0.8884, 0.181, 0.7292], ["O", 0.1977, 0.171, 0.8042], ["O", 0.3886, 0.8654, 0.9736], ["Sc", 0.1213, 0.0965, 0.9132], ["O", 0.759, 0.248, 0.8983], ["O", 0.1744, 0.7907, 0.8053], ["Ti", 0.8764, 0.8404, 0.5405], ["O", 0.9956, 0.62, 0.896], ["O", 0.3921, 0.7885, 0.8054], ["Ti", 0.4463, 0.718, 0.6892], ["O", 0.4663, 0.8843, 0.6766], ["O", 0.0508, 0.6573, 0.6581], ["Ti", 0.7601, 0.4486, 0.7254], ["Ti", 0.5297, 0.4279, 0.6832], ["Sc", 0.1975, 0.8369, 0.7427], ["O", 0.1799, 0.4833, 0.5639], ["O", 0.5715, 0.0627, 0.8915], ["Ti", 0.5706, 0.4473, 0.5643], ["Sc", 0.235, 0.2219, 0.575], ["Ti", 0.9492, 0.495, 0.9349], ["O", 0.926, 0.2774, 0.5818], ["O", 0.5793, 0.1265, 0.4933], ["O", 0.6176, 0.8182, 0.8773], ["O", 0.6404, 0.1858, 0.7708], ["O", 0.0404, 0.8161, 0.72], ["O", 0.5019, 0.1133, 0.6017], ["Ti", 0.3008, 0.4862, 0.8708], ["O", 0.1502, 0.0842, 0.59], ["O", 0.0866, 0.4176, 0.6788], ["Ti", 0.0749, 0.9458, 0.5739], ["O", 0.7346, 0.4344, 0.5756], ["O", 0.1752, 0.6172, 0.4949], ["O", 0.3775, 0.6965, 0.6373], ["Ti", 0.3846, 0.9867, 0.7105], ["O", 0.3696, 0.0892, 0.671], ["Sc", 0.0252, 0.3842, 0.739], ["Ti", 0.6864, 0.6166, 0.6402], ["Ti", 0.4925, 0.9484, 0.6213], ["O", 0.6654, 0.9645, 0.7227], ["Ti", 0.2821, 0.5458, 0.5351], ["Ti", 0.2757, 0.7417, 0.843], ["Ti", 0.223, 0.0185, 0.6447], ["Sc", 0.7215, 0.4205, 0.9049], ["O", 0.9684, 0.9027, 0.7999], ["O", 0.5478, 0.7141, 0.74], ["O", 0.1104, 0.9142, 0.6331], ["O", 0.9014, 0.4344, 0.8807], ["O", 0.8719, 0.8275, 0.8797], ["O", 0.3817, 0.8255, 0.8824], ["Sc", 0.0093, 0.5427, 0.8386], ["O", 0.2564, 0.3861, 0.8289], ["Ti", 0.9094, 0.9557, 0.916]]}, "definitions": "The barrier for holes is the channel's valence edge less the insulator's, and that for electrons is the insulator's conduction edge less the channel's. By our own rule, the glass's valence edge passes over one filled level for every 20 anions, which in oxides usually puts it 0.2 to 0.7 eV under the highest, and with nitrogen can put it further. Its conduction edge passes over up to as many empty levels that are spread over fewer than ten atoms.", "run_times": ["r²SCAN and HSE06 on the channel's crystal in our DFT code (8 atoms): 118 s on 16 vCPUs (AMD EPYC).", "melt, quench and vibrations of the glass with PET-MAD, 6 runs (114 atoms): 959 to 2,454 s each on 4 vCPUs (AMD EPYC, Intel Xeon).", "r²SCAN relaxation of the glass in our DFT code, 6 runs (114 atoms): 148 to 847 s each on 16 vCPUs (AMD EPYC).", "levels of the glass in our DFT code, once with HSE06 and twice with dielectric-dependent PBE0, 6 runs (114 atoms): 301 to 576 s each on 16 vCPUs (AMD EPYC, Intel Xeon).", "melt and quench of the insulator on the channel with PET-MAD, 10 runs (251 atoms): 640 to 1,370 s each on 16 vCPUs (AMD EPYC, Intel Xeon).", "r²SCAN relaxation of the stack in our DFT code, 10 runs (251 atoms): 369 to 753 s each on 16 vCPUs (AMD EPYC, Intel Xeon)."]}